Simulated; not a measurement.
{"formula": "Sr8In2Ga", "space_group": "C2/m", "property": "magnetic ground state among collinear orders", "method": {"name": "r²SCAN", "program": "dft", "known_error": "On metals with no moment on V to Ni or in an f shell in our tests, it told rightly whether a magnet has a net moment or is an antiferromagnet in 4 of 7, gave moments to 7 of 18 that have no magnetic order, and made weak magnets' moments several times too large. Its competing phases and elements may have used any of our builds. Put on one zero, their energies agreed within 0.13 meV per atom in nine of ten, but about one magnetic run in fifty ended in another state."}, "notes": ["The moments are spins alone, and a site's is that within a sphere whose radius is about 0.4 of its atom's shortest bond.", "A label such as Sr1 counts that element's sites, in the structure's order.", "The polarisation is averaged over about 0.1 eV."], "caution": "Some of these results are doubtful; see the notes after them.", "structure": {"cell": {"a": 20.335, "b": 5.795, "c": 7.976, "beta": 109.42}, "sites": [["Sr", "4i", 0.096, 0, 0.4343], ["Sr", "4i", 0.1618, 0, 0.9564], ["Sr", "4i", 0.2938, 0, 0.6968], ["Sr", "4i", 0.4734, 0, 0.2065], ["In", "4i", 0.3198, 0, 0.3004], ["Ga", "2a", 0, 0, 0]], "relaxed_in": "r²SCAN", "starting_structure": "a calculated one from the Alexandria database"}, "values": {"magnetic_order": "ferromagnetic", "kind_of_order_is_decided_in_this_method": false, "net_moment_μB_per_formula_unit": 0.99, "magnetisation_T": 0.026, "site_moments_μB": {"Sr1": 0.05, "Sr3": 0.04, "Sr4": 0.04, "In": -0.05, "Ga": -0.2}, "spin_polarisation_at_fermi_level_percent": 94, "list_of_orders": [{"order": "parallel spins", "energy_meV_per_magnetic_atom": 0}, {"order": "spins opposed in none of the Ga–Ga pairs at 5.80 Å, none at 7.98 Å and all at 10.57 Å", "energy_meV_per_magnetic_atom": 3.3}, {"order": "spins opposed in none of the Ga–Ga pairs at 5.80 Å, all at 7.98 Å and none at 10.57 Å", "energy_meV_per_magnetic_atom": 33}, {"order": "spins opposed in none of the Ga–Ga pairs at 5.80 Å, all at 7.98 Å and all at 10.57 Å", "energy_meV_per_magnetic_atom": 44}]}, "ground_state": {"method": "r²SCAN", "program": "dft", "energy_above_hull_meV_per_atom": 4}, "notes_on_the_results": {"notes": ["By their coarse meshes of k-points, the list's energies can be several meV off.", "The magnetic order is undecided, since the lowest states are too close to rank with confidence. One of them has opposed spins and no net moment, and the values are for another. DFT often gives a metal weak moments that the real one lacks, so this one's may not be real.", "This is the lowest state found from eight collinear starts. The list's distances and energies, per Ga, are from rougher runs with fewer k-points, on the structure relaxed from parallel spins. With the two compared states relaxed and with the full k-points, the best other state lies 1.1 meV per Ga higher. Most of the moment lies outside the spheres of the atoms that count as magnetic, so these energies aren't couplings between those atoms' spins. The list leaves out further states, from +49 up.", "The minority spin has a gap of 0.21 eV, with the Fermi level within 0.05 eV of its upper edge."]}}